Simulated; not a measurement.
{"formula": "C11H15N5O3", "space_group": "P-1", "property": "effective masses", "method": {"name": "r²SCAN+rVV10 without spin–orbit coupling or phonons, as the bare bands' conductivity masses, averaged over each edge's carriers at 300 K", "program": "The DFT code and BoltzTraP2 26.3.1"}, "notes": ["A carrier's mass is the harmonic mean over directions.", "The distance to the next band is the least at one k-point, among the states within 0.1 eV of the edge.", "A density-of-states mass gives the effective density of states at 300 K, and can lie under the conductivity mass where a band isn't parabolic.", "Values are capped at 50 mₑ. A heavier mass is only rough, and the interpolation's noise can make it far too light.", "Coordinates of k are in the reciprocal axes of the conventional cell.", "The remaining notes are on the crystal's structure and ground state.", "In a crystal of molecules, the gap in r²SCAN+rVV10 was typically 35 to 45% narrower than by G₀W₀ in our tests."], "values": {"electron_mass_mₑ": 10, "electron_masses_by_direction_mₑ": {"at 13° from a": 5.2, "at 9° from b": 12, "normal to the ab plane": "over 50"}, "electron_density_of_states_mass_mₑ": 8.2, "effective_density_of_conduction_states_at_300_K_per_cm3": 5.9e+20, "conduction_bottom_at": "zone-boundary point k = (0.5, 0, −0.5)", "distance_to_the_next_conduction_band_eV": 0.05, "hole_mass_mₑ": 37, "hole_masses_by_direction_mₑ": {"at 3° from [101]": 15, "at 22° from a": "over 50", "at 8° from the normal to the ac plane": "over 50"}, "hole_density_of_states_mass_mₑ": 14, "effective_density_of_valence_states_at_300_K_per_cm3": 1.4e+21, "valence_top_at": "zone-boundary point k = (0.5, −0.5, 0)", "distance_to_the_next_valence_band_eV": 0.16}, "structure": {"cell": {"a": 6.886, "b": 9.47, "c": 9.612, "alpha": 91.03, "beta": 107.51, "gamma": 94.2}, "sites": [["C", "2i", 0.0978, 0.0468, 0.178], ["C", "2i", 0.1143, 0.4869, 0.8361], ["C", "2i", 0.1519, 0.1535, 0.4258], ["C", "2i", 0.165, 0.3913, 0.9472], ["C", "2i", 0.224, 0.1378, 0.5763], ["C", "2i", 0.2339, 0.9117, 0.3893], ["C", "2i", 0.3026, 0.0133, 0.6368], ["C", "2i", 0.2885, 0.4422, 0.084], ["C", "2i", 0.3198, 0.6754, 0.9981], ["C", "2i", 0.3677, 0.582, 0.1121], ["C", "2i", 0.3783, 0.7672, 0.5924], ["H", "2i", 0.0553, 1.0068, 0.8655], ["H", "2i", 0.0617, 0.465, 0.3638], ["H", "2i", 0.0943, 0.6401, 0.3155], ["H", "2i", 0.0929, 0.1578, 0.1516], ["H", "2i", 0.1021, 0.2823, 0.9247], ["H", "2i", 0.1312, 0.6945, 0.7868], ["H", "2i", 0.2026, 0.9961, 0.1319], ["H", "2i", 0.2119, 0.2237, 0.6481], ["H", "2i", 0.2487, 0.6899, 0.5826], ["H", "2i", 0.3226, 0.3701, 0.173], ["H", "2i", 0.366, 0.8693, 0.9162], ["H", "2i", 0.4666, 0.7852, 0.7065], ["H", "2i", 0.4628, 0.6216, 0.2188], ["H", "2i", 0.473, 0.7288, 0.5297], ["H", "2i", 0.4817, 0.858, 0.1031], ["O", "2i", 0.0745, 0.2613, 0.3651], ["O", "2i", 0.2276, 0.8097, 0.3059], ["O", "2i", 0.3675, 0.9929, 0.7712], ["N", "2i", 0.0055, 0.5466, 0.3009], ["N", "2i", 0.17, 0.0394, 0.3363], ["N", "2i", 0.1926, 0.6244, 0.8658], ["N", "2i", 0.3071, 0.9027, 0.5381], ["N", "2i", 0.3875, 0.8119, 0.0076]], "relaxed_in": "r²SCAN+rVV10", "starting_structure": "a measured one from the Crystallography Open Database"}, "ground_state": {"method": "r²SCAN+rVV10", "program": "dft", "energy_above_hull_meV_per_atom": 133, "magnetic_order": "none"}, "notes_on_the_results": {"notes": ["The conduction band comes within 0.02 eV of its bottom at the zone-boundary point k = (0.5, 0, 0) too.", "Electrons, whose edge lies at the zone-boundary point k = (0.5, 0, −0.5): 5.15 mₑ at 13° from a, 11.7 at 9° from b and 150 normal to the ab plane, with a harmonic mean of 10.5. Their band comes within 0.02 eV of that edge at the zone-boundary point k = (0.5, 0, 0), where the gap counts as direct. Their density-of-states mass, with all bands and valleys, is 8.21 mₑ. At the edge's own wavevector, the next band lies 0.12 eV higher. Among the states within 0.1 eV of the edge, that vertical distance falls to about 0.05 eV.", "The valence band comes within 0.02 eV of its top at the zone-boundary point k = (0.5, 0, 0) too.", "Holes, whose edge lies at the zone-boundary point k = (0.5, −0.5, 0): 14.8 mₑ at 3° from [101], 95 at 22° from a and 430 at 8° from the normal to the ac plane, with a harmonic mean of 37.3. Their band comes within 0.02 eV of that edge at the zone-boundary point k = (0.5, 0, 0), where the gap counts as direct. Their density-of-states mass, with all bands and valleys, is 14.4 mₑ. At the edge's own wavevector, the next band lies 0.21 eV lower. Among the states within 0.1 eV of the edge, that vertical distance falls to about 0.16 eV.", "The remaining notes are on the crystal's structure and ground state.", "Its volume ends 6% smaller than in the measured structure from which it began. The calculation leaves out thermal and zero-point expansion."], "on_the_method": {"known_error": "We have no test on crystals of molecules or on bands as narrow as its electrons' and holes', whose masses depend strongly on the functional, and whose real carriers often hop as small polarons."}}, "run_times": {"this_property": ["r²SCAN+rVV10 single point with band energies, 5 runs (68 atoms, 24 k-points): from 16 s (bands at 2 k-points) to 83 s (bands at 320 k-points) on 16 vCPUs (Intel Xeon), summing to 4.2 min.", "BoltzTraP2, band interpolation and Boltzmann transport (68 atoms, 6 bands, 295 irreducible k-points): 2 s on 4 vCPUs (Intel Xeon).", "Together these used 67 vCPU-minutes."]}}